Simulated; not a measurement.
{"formula": "Cu2ScO4", "space_group": "I4_1/a", "property": "shifts of the vibrations at Γ with pressure", "method": {"name": "harmonic modes at Γ, from force constants by displacements in r²SCAN, in cells with 1% less and more volume, with the shape and atoms relaxed, in the same magnetic order", "program": "The DFT code, with our own scripts for the modes and their slopes", "known_error": "We haven't tested a magnet's slopes against measurement, but in 14 insulators without moments, half of 62 measured slopes, all under 10 cm⁻¹ per GPa, were met within 0.4."}, "notes": ["A Grüneisen parameter is −d ln ν/d ln V, and a slope is that times the frequency over the bulk modulus, both at zero pressure and 0 K.", "Polar modes are taken at their transverse frequencies.", "The magnetic order lowers the symmetry, and so splits some lines. Their means are given.", "In our tests, two codes' Grüneisen parameters differed by up to 0.15 for lines above 170 cm⁻¹, and mostly by up to 0.4 for those from 90 to 150, and none under 90 was compared.", "The remaining notes are on the crystal's structure and ground state.", "r²SCAN can choose the wrong magnetic order, or give one to a crystal that really has none."], "caution": "Some of these results are doubtful; see the notes after them.", "structure": {"origin_choice": 2, "cell": {"a": 5.434, "c": 9.365}, "sites": [["Cu", "8c", 0, 0, 0], ["Sc", "4b", 0, 0.25, 0.625], ["O", "16f", 0.1547, 0.0546, 0.8219]], "relaxed_in": "r²SCAN", "starting_structure": "a calculated one from the Alexandria database"}, "values": {"highest_mode_slope_cm-1_per_GPa": 4.1, "highest_mode_gruneisen_parameter": 1.14, "least_gruneisen_parameter_of_modes_from_50_cm-1": 0.11, "modes": [{"frequency_cm-1": 178, "symmetry": "Eu", "allowed_in": "infrared", "gruneisen_parameter": 0.11, "slope_cm-1_per_GPa": 0.1, "kinetic_energy_and_motion": "Cu 82%"}, {"frequency_cm-1": 183, "symmetry": "Au", "allowed_in": "infrared", "gruneisen_parameter": 1.32, "slope_cm-1_per_GPa": 1.3, "kinetic_energy_and_motion": "Cu 78%, Sc 18%"}, {"frequency_cm-1": 184, "symmetry": "Bu", "allowed_in": "neither Raman nor infrared", "gruneisen_parameter": 1.16, "slope_cm-1_per_GPa": 1.1, "kinetic_energy_and_motion": "Cu 86%"}, {"frequency_cm-1": 191, "symmetry": "Au", "allowed_in": "infrared", "gruneisen_parameter": 1.33, "slope_cm-1_per_GPa": 1.4, "kinetic_energy_and_motion": "Cu 62%, O 38%"}, {"frequency_cm-1": 217, "symmetry": "Eu", "allowed_in": "infrared", "gruneisen_parameter": 0.37, "slope_cm-1_per_GPa": 0.4, "kinetic_energy_and_motion": "Cu 72%"}, {"frequency_cm-1": 219, "symmetry": "Bu", "allowed_in": "neither Raman nor infrared", "gruneisen_parameter": 1.03, "slope_cm-1_per_GPa": 1.2, "kinetic_energy_and_motion": "Cu 86%"}, {"frequency_cm-1": 229, "symmetry": "Au", "allowed_in": "infrared", "gruneisen_parameter": 2.77, "slope_cm-1_per_GPa": 3.4, "kinetic_energy_and_motion": "Sc 61%, Cu 36%"}, {"frequency_cm-1": 252, "symmetry": "Bg", "allowed_in": "Raman", "gruneisen_parameter": 2.89, "slope_cm-1_per_GPa": 3.9, "kinetic_energy_and_motion": "Sc 97%"}, {"frequency_cm-1": 258, "symmetry": "Eg", "allowed_in": "Raman", "gruneisen_parameter": 1.8, "slope_cm-1_per_GPa": 2.5, "kinetic_energy_and_motion": "Sc 97%"}, {"frequency_cm-1": 284, "symmetry": "Eu", "allowed_in": "infrared", "gruneisen_parameter": 1.48, "slope_cm-1_per_GPa": 2.3, "kinetic_energy_and_motion": "Sc 47%, Cu 33%, O 20%"}, {"frequency_cm-1": 292, "symmetry": "Ag", "allowed_in": "Raman", "gruneisen_parameter": 1.97, "slope_cm-1_per_GPa": 3.1, "kinetic_energy_and_motion": "O 100%"}, {"frequency_cm-1": 311, "symmetry": "Bu", "allowed_in": "neither Raman nor infrared", "gruneisen_parameter": 0.47, "slope_cm-1_per_GPa": 0.8, "kinetic_energy_and_motion": "Cu 87%"}, {"frequency_cm-1": 341, "symmetry": "Eg", "allowed_in": "Raman", "gruneisen_parameter": 1.87, "slope_cm-1_per_GPa": 3.4, "kinetic_energy_and_motion": "O 98%"}, {"frequency_cm-1": 356, "symmetry": "Bg", "allowed_in": "Raman", "gruneisen_parameter": 1.43, "slope_cm-1_per_GPa": 2.8, "kinetic_energy_and_motion": "O 97%"}, {"frequency_cm-1": 375, "symmetry": "Eu", "allowed_in": "infrared", "gruneisen_parameter": 1.52, "slope_cm-1_per_GPa": 3.1, "kinetic_energy_and_motion": "O 88%"}, {"frequency_cm-1": 435, "symmetry": "Au", "allowed_in": "infrared", "gruneisen_parameter": 1.22, "slope_cm-1_per_GPa": 2.9, "kinetic_energy_and_motion": "O 85%"}, {"frequency_cm-1": 469, "symmetry": "Bu", "allowed_in": "neither Raman nor infrared", "gruneisen_parameter": 1.08, "slope_cm-1_per_GPa": 2.7, "kinetic_energy_and_motion": "O 89%"}, {"frequency_cm-1": 471, "symmetry": "Eg", "allowed_in": "Raman", "gruneisen_parameter": 1.19, "slope_cm-1_per_GPa": 3.0, "kinetic_energy_and_motion": "O 100%; stretches Cu–O"}, {"frequency_cm-1": 499, "symmetry": "Bg", "allowed_in": "Raman", "gruneisen_parameter": 1.42, "slope_cm-1_per_GPa": 3.8, "kinetic_energy_and_motion": "O 100%; stretches Cu–O"}, {"frequency_cm-1": 502, "symmetry": "Ag", "allowed_in": "Raman", "gruneisen_parameter": 1.4, "slope_cm-1_per_GPa": 3.8, "kinetic_energy_and_motion": "O 100%; stretches Cu–O"}, {"frequency_cm-1": 507, "symmetry": "Eu", "allowed_in": "infrared", "gruneisen_parameter": 1.37, "slope_cm-1_per_GPa": 3.8, "kinetic_energy_and_motion": "O 62%, Cu 38%; stretches Cu–O"}, {"frequency_cm-1": 513, "symmetry": "Au", "allowed_in": "infrared", "gruneisen_parameter": 1.4, "slope_cm-1_per_GPa": 3.9, "kinetic_energy_and_motion": "O 61%, Cu 39%; stretches Cu–O"}, {"frequency_cm-1": 537, "symmetry": "Bu", "allowed_in": "neither Raman nor infrared", "gruneisen_parameter": 1.51, "slope_cm-1_per_GPa": 4.4, "kinetic_energy_and_motion": "O 80%, Cu 20%; stretches Cu–O"}, {"frequency_cm-1": 545, "symmetry": "Eg", "allowed_in": "Raman", "gruneisen_parameter": 1.18, "slope_cm-1_per_GPa": 3.5, "kinetic_energy_and_motion": "O 100%; stretches Cu–O"}, {"frequency_cm-1": 546, "symmetry": "Ag", "allowed_in": "Raman", "gruneisen_parameter": 1.33, "slope_cm-1_per_GPa": 3.9, "kinetic_energy_and_motion": "O 100%; stretches Cu–O"}, {"frequency_cm-1": 611, "symmetry": "Eu", "allowed_in": "infrared", "gruneisen_parameter": 1.16, "slope_cm-1_per_GPa": 3.8, "kinetic_energy_and_motion": "O 82%, Cu 18%; stretches Cu–O"}, {"frequency_cm-1": 614, "symmetry": "Bg", "allowed_in": "Raman", "gruneisen_parameter": 0.91, "slope_cm-1_per_GPa": 3.0, "kinetic_energy_and_motion": "O 100%; stretches Cu–O"}, {"frequency_cm-1": 626, "symmetry": "Au", "allowed_in": "infrared", "gruneisen_parameter": 1.21, "slope_cm-1_per_GPa": 4.1, "kinetic_energy_and_motion": "O 82%, Cu 18%; stretches Cu–O"}, {"frequency_cm-1": 669, "symmetry": "Bu", "allowed_in": "neither Raman nor infrared", "gruneisen_parameter": 1.14, "slope_cm-1_per_GPa": 4.1, "kinetic_energy_and_motion": "O 90%; stretches Cu–O"}], "bulk_modulus_GPa": 185, "percent_change_of_axes_for_1_percent_of_volume": {"a": 0.37, "c": 0.27}}, "ground_state": {"method": "r²SCAN", "program": "dft", "energy_above_hull_meV_per_atom": 5, "magnetic_order": "antiferromagnetic"}, "notes_on_the_results": {"notes": ["In frozen waves, with the same functional and other k-points, the mode nearest to the one at 284 cm⁻¹ lies at 296, so that frequency is doubtful.", "A separate calculation of its harmonic spectrum, by frozen waves, found no imaginary mode at its own wavevectors.", "The remaining notes are on the crystal's structure and ground state.", "In its magnetic order, a distortion strains the crystal by up to 2.2% and shifts atoms by up to 0.04 Å, which is averaged out in the structure that is given.", "Without a U, the gap in r²SCAN of a compound with moments on an open d shell can be several times too narrow."]}, "run_times": {"this_property": ["r²SCAN relaxation in a fixed cell, 7 runs (14 atoms, 288 k-points, spin-polarised): from 32 s to 2.6 min (both of those: 5 steps) on 16 vCPUs, summing to 9.1 min.", "r²SCAN finite-difference Γ-point phonons with their ground state, 3 runs (14 atoms, 288 k-points, spin-polarised): 7.3 to 24 min each on 16 vCPUs, summing to 52 min.", "Together these used 16 vCPU-hours."]}}